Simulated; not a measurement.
{"formula": "Pr3WO6(BO3)", "space_group": "P6_3", "property": "phonon spectrum", "method": {"name": "harmonic phonons by finite displacements in r²SCAN", "program": "Our DFT code for the forces and phonopy 4.13 for the interpolation, with our own scripts for the force constants and sums", "known_error": "In our tests of r²SCAN on insulators without moments, the highest optical frequency at Γ, without any longitudinal shift, was typically 1.3% from the measured one (91 crystals) and the entropy at 298 K 1.2% (62), with nine in ten within about 6 and 4%, but one soft polar mode was 30% too low."}, "notes": ["The force constants are from frozen waves at 4 distinct wavevectors, on a superlattice that is at least 11 Å across.", "The LO–TO splitting is from Born charges and ε∞ found by perturbation theory in our DFT code with r²SCAN.", "The optical frequencies at Γ are without the shift of the longitudinal modes.", "The sums over the modes are given whether or not the crystal survives to each temperature, and leave out anharmonicity and thermal expansion.", "The sums also lack the part of the 4f electrons that are held in the core.", "An instability between the calculated wavevectors could be missed, as could a weak one to a uniform strain.", "The Debye temperature is that of a Debye spectrum with the same mean frequency, and can lie far from the usual one, which rests on the sound waves.", "The dispersion's lines are in the reciprocal axes of the conventional cell, and run from Γ up to the wave that doubles the primitive cell. A point with * is interpolated, which is least sure for the lowest branches, and can make a real mode imaginary. At ζ = 0 the longitudinal modes have their shift for that direction.", "Our tests of these vibrations against measurement had no crystal with a partly filled 4f shell in the core.", "The values leave out spin–orbit coupling.", "The remaining notes are on the crystal's structure and ground state.", "Pr is calculated as trivalent, with its 4f electrons held in the core, so their moment and levels are left out. Its PAW file is pslibrary's, regenerated with an added f projector that was set by agreement with VASP.", "Pr's filled 4f level can really lie above the anions' bands, and narrow the gap greatly.", "The gap in r²SCAN is usually too narrow, unless a real 4f level lies inside it.", "The ground state's values with spin–orbit coupling are our DFT code's without it, plus the changes that VASP finds in r²SCAN, since our DFT code can't add it with our PAW files that hold 4f electrons in the core."], "values": {"has_imaginary_modes": false, "highest_frequency_cm-1": 1342, "optical_frequencies_at_gamma_cm-1": [80, 91, 98, 98, 102, 102, 111, 111, 113, 118, 129, 131, 131, 140, 140, 160, 160, 168, 176, 176, 188, 195, 209, 209, 209, 209, 227, 244, 244, 246, 246, 247, 248, 259, 285, 286, 286, 295, 299, 299, 300, 300, 336, 342, 342, 384, 390, 395, 395, 428, 428, 485, 485, 486, 486, 538, 544, 544, 551, 551, 557, 560, 589, 594, 594, 608, 608, 665, 665, 677, 677, 686, 782, 815, 820, 928, 938, 1257, 1257, 1307, 1307], "highest_longitudinal_frequency_at_gamma_cm-1": 1342, "frequencies_at_zone_boundary_cm-1": {"M": [59, 59, 62, 62, 74, 81, 93, 96, 105, 108, 108, 112, 119, 121, 131, 139, 145, 147, 160, 165, 166, 173, 178, 189, 196, 197, 218, 221, 225, 229, 230, 238, 241, 250, 254, 255, 266, 274, 274, 286, 294, 295, 298, 302, 319, 340, 344, 346, 385, 388, 395, 429, 437, 450, 485, 492, 498, 510, 538, 540, 545, 551, 552, 556, 572, 574, 598, 609, 613, 613, 646, 656, 686, 686, 740, 782, 817, 819, 928, 938, 1256, 1258, 1309, 1337], "L": [71, 71, 76, 76, 90, 90, 97, 97, 104, 104, 115, 115, 124, 124, 137, 137, 153, 153, 167, 167, 176, 176, 183, 183, 201, 201, 215, 215, 221, 221, 234, 234, 240, 240, 250, 250, 282, 282, 293, 293, 306, 306, 312, 312, 319, 319, 335, 335, 407, 407, 416, 416, 447, 447, 484, 484, 496, 496, 538, 538, 548, 548, 554, 554, 584, 584, 600, 600, 624, 624, 659, 659, 674, 674, 749, 749, 824, 824, 933, 933, 1279, 1279, 1281, 1281], "A": [71, 71, 82, 82, 85, 85, 103, 103, 104, 104, 115, 115, 123, 123, 134, 134, 144, 144, 175, 175, 178, 178, 188, 188, 200, 200, 204, 204, 218, 218, 230, 230, 246, 246, 248, 248, 284, 284, 303, 303, 308, 308, 309, 309, 315, 315, 335, 335, 401, 401, 420, 420, 464, 464, 472, 472, 497, 497, 540, 540, 543, 543, 551, 551, 598, 598, 606, 606, 621, 621, 639, 639, 685, 685, 749, 749, 827, 827, 933, 933, 1278, 1278, 1278, 1278]}, "dispersion_cm-1": {"(ζ, 0, 0)": {"ζ = 0": [0, 0, 0, 80, 91, 98, 99, 102, 102, 111, 111, 113, 118, 129, 131, 133, 140, 140, 160, 168, 168, 176, 176, 189, 195, 209, 209, 209, 225, 227, 244, 244, 246, 247, 248, 248, 259, 285, 286, 295, 297, 299, 299, 300, 323, 336, 342, 342, 384, 390, 395, 428, 428, 455, 485, 485, 486, 519, 538, 544, 544, 551, 553, 557, 560, 589, 594, 594, 608, 615, 665, 665, 677, 686, 739, 782, 815, 820, 928, 938, 1257, 1257, 1307, 1342], "ζ = 1/4*": [30, 33, 56, 80, 82, 87, 89, 101, 106, 108, 112, 113, 116, 122, 126, 140, 144, 153, 159, 162, 171, 174, 176, 187, 194, 206, 213, 215, 224, 227, 238, 241, 244, 248, 250, 252, 262, 280, 283, 289, 294, 297, 299, 301, 321, 338, 343, 344, 384, 389, 395, 429, 432, 453, 483, 489, 493, 515, 540, 542, 543, 549, 554, 558, 564, 583, 596, 601, 608, 615, 657, 660, 682, 686, 740, 782, 816, 820, 928, 938, 1256, 1257, 1308, 1340], "ζ = 1/2": [59, 59, 62, 62, 74, 81, 93, 96, 105, 108, 108, 112, 119, 121, 131, 139, 145, 147, 160, 165, 166, 173, 178, 189, 196, 197, 218, 221, 225, 229, 230, 238, 241, 250, 254, 255, 266, 274, 274, 286, 294, 295, 298, 302, 319, 340, 344, 346, 385, 388, 395, 429, 437, 450, 485, 492, 498, 510, 538, 540, 545, 551, 552, 556, 572, 574, 598, 609, 613, 613, 646, 656, 686, 686, 740, 782, 817, 819, 928, 938, 1256, 1258, 1309, 1337]}, "(ζ, ζ, 0)": {"ζ = 0": [0, 0, 0, 80, 91, 98, 99, 102, 102, 111, 111, 113, 118, 129, 131, 133, 140, 140, 160, 168, 168, 176, 176, 189, 195, 209, 209, 209, 225, 227, 244, 244, 246, 247, 248, 248, 259, 285, 286, 295, 297, 299, 299, 300, 323, 336, 342, 342, 384, 390, 395, 428, 428, 455, 485, 485, 486, 519, 538, 544, 544, 551, 553, 557, 560, 589, 594, 594, 608, 615, 665, 665, 677, 686, 739, 782, 815, 820, 928, 938, 1257, 1257, 1307, 1342], "ζ = 1/3*": [53, 53, 67, 67, 69, 76, 95, 95, 106, 108, 112, 112, 130, 130, 132, 138, 138, 148, 148, 160, 171, 179, 179, 184, 198, 205, 205, 224, 224, 233, 234, 234, 240, 251, 251, 254, 267, 272, 272, 290, 290, 294, 299, 308, 308, 340, 345, 345, 386, 386, 396, 429, 443, 443, 489, 497, 497, 507, 536, 543, 543, 550, 550, 562, 571, 571, 605, 605, 615, 615, 635, 671, 671, 686, 742, 782, 818, 818, 928, 938, 1257, 1257, 1323, 1323], "ζ = 1/2": [59, 59, 62, 62, 74, 81, 93, 96, 105, 108, 108, 112, 119, 121, 131, 139, 145, 147, 160, 165, 166, 173, 178, 189, 196, 197, 218, 221, 225, 229, 230, 238, 241, 250, 254, 255, 266, 274, 274, 286, 294, 295, 298, 302, 319, 340, 344, 346, 385, 388, 395, 429, 437, 450, 485, 492, 498, 510, 538, 540, 545, 551, 552, 556, 572, 574, 598, 609, 613, 613, 646, 656, 686, 686, 740, 782, 817, 819, 928, 938, 1256, 1258, 1309, 1337]}, "(0, 0, ζ)": {"ζ = 0": [0, 0, 0, 82, 91, 98, 98, 102, 102, 111, 111, 113, 118, 131, 131, 137, 140, 140, 160, 160, 176, 176, 180, 195, 198, 209, 209, 209, 209, 227, 244, 244, 246, 246, 248, 259, 265, 285, 286, 286, 297, 299, 299, 300, 300, 336, 342, 342, 390, 395, 395, 428, 428, 482, 485, 485, 486, 486, 544, 544, 544, 551, 551, 560, 589, 594, 594, 608, 608, 622, 665, 665, 677, 677, 716, 782, 815, 840, 928, 939, 1257, 1257, 1307, 1307], "ζ = 1/4*": [41, 43, 71, 90, 93, 93, 98, 98, 102, 110, 112, 114, 117, 131, 133, 135, 137, 141, 170, 173, 174, 177, 186, 190, 191, 202, 202, 214, 218, 228, 232, 234, 241, 243, 257, 259, 272, 286, 289, 292, 297, 298, 309, 311, 323, 328, 332, 334, 397, 401, 417, 421, 429, 467, 481, 483, 485, 508, 538, 542, 548, 548, 551, 553, 592, 601, 602, 605, 607, 626, 634, 662, 681, 685, 725, 773, 818, 836, 930, 937, 1262, 1263, 1297, 1298], "ζ = 1/2": [71, 71, 82, 82, 85, 85, 103, 103, 104, 104, 115, 115, 123, 123, 134, 134, 144, 144, 175, 175, 178, 178, 188, 188, 200, 200, 204, 204, 218, 218, 230, 230, 246, 246, 248, 248, 284, 284, 303, 303, 308, 308, 309, 309, 315, 315, 335, 335, 401, 401, 420, 420, 464, 464, 472, 472, 497, 497, 540, 540, 543, 543, 551, 551, 598, 598, 606, 606, 621, 621, 639, 639, 685, 685, 749, 749, 827, 827, 933, 933, 1278, 1278, 1278, 1278]}}, "density_of_states": {"bin_width_cm-1": 100, "percent_of_modes": [9, 21, 19, 10, 9, 12, 9, 2, 2, 2, 0, 0, 3, 1]}, "mean_frequency_cm-1": 399, "mean_frequency_by_element_cm-1": {"Pr": 143, "W": 197, "B": 906, "O": 450}, "debye_temperature_of_the_mean_frequency_K": 765, "widest_gap_cm-1": 317, "branch_groups": [{"branches": 48, "range_cm-1": [0, 346], "kinetic_energy_percent": {"O": 50, "Pr": 37, "W": 11}}, {"branches": 10, "range_cm-1": [384, 519], "kinetic_energy_percent": {"O": 93}}, {"branches": 16, "range_cm-1": [536, 691], "kinetic_energy_percent": {"O": 93}}, {"branches": 2, "range_cm-1": [716, 782], "kinetic_energy_percent": {"B": 58, "O": 40}}, {"branches": 2, "range_cm-1": [815, 840], "kinetic_energy_percent": {"O": 99}}, {"branches": 2, "range_cm-1": [928, 939], "kinetic_energy_percent": {"O": 100}}, {"branches": 4, "range_cm-1": [1256, 1342], "kinetic_energy_percent": {"B": 74, "O": 26}}], "zero_point_energy_meV_per_atom": 74.2, "vibrational_free_energy_meV_per_atom": {"50 K": 74, "100 K": 72, "200 K": 62, "298 K": 46, "600 K": -41, "1000 K": -210}, "vibrational_entropy_J_per_K_mol_atoms": {"50 K": 1.5, "100 K": 5.4, "200 K": 13.3, "298 K": 19.9, "600 K": 34.3, "1000 K": 46.2}, "isochoric_heat_capacity_J_per_K_mol_atoms": {"50 K": 3.3, "100 K": 8.2, "200 K": 14.7, "298 K": 18.3, "600 K": 22.5, "1000 K": 24.0}, "isochoric_specific_heat_at_298_K_J_per_g_K": 0.336, "mean_on_site_force_constant_N_per_m": {"Pr": 212, "W": 662, "B": 629, "O": 244}, "rms_displacement_along_one_axis_at_298_K_Å": {"Pr": 0.068, "W": 0.06, "B": 0.074, "O": 0.089}, "rms_displacement_along_one_axis_at_0_K_Å": {"Pr": 0.032, "W": 0.027, "B": 0.052, "O": 0.057}, "rms_displacement_by_axis_at_298_K_Å": {"Pr": {"c": 0.068, "perpendicular to c": 0.068}, "W": {"c": 0.059, "perpendicular to c": 0.061}, "B": {"c": 0.076, "perpendicular to c": 0.073}, "O": {"c": 0.089, "perpendicular to c": 0.09}}}, "structure": {"cell": {"a": 8.774, "c": 5.578}, "sites": [["Pr", "6c", 0.0842, 0.3592, 0], ["W", "2b", "1/3", "2/3", 0.459], ["B", "2a", 0, 0, 0.3431], ["O", "6c", 0.0449, 0.1741, 0.3508], ["O", "6c", 0.1402, 0.6213, 0.2352], ["O", "6c", 0.2013, 0.7285, 0.6604]], "relaxed_in": "r²SCAN", "starting_structure": "a calculated one from the Materials Project"}, "ground_state": {"method": "r²SCAN", "program": "our DFT code", "energy_above_hull_meV_per_atom": 0, "magnetic_order_without_4f_moments": "none"}, "notes_on_the_results": {"notes": ["The zone's boundary is listed only where a wave doubles the cell. The softest mode there has 40% of its kinetic energy on Pr, 36% on W and 24% on O, and moves the atoms mostly along c. O moves furthest."]}, "run_times": {"this_property": ["Our DFT code, r²SCAN single point (28 atoms, 48 k-points): 30 s on 4 vCPUs (AMD EPYC).", "Our DFT code, r²SCAN single point, 126 runs: from 13 s (28 atoms, 48 k-points) to 40 s (56 atoms, 24 k-points) on 16 vCPUs (AMD EPYC), summing to 58 min.", "Our DFT code, r²SCAN DFPT permittivity and Born charges with their ground state (28 atoms, 36 k-points, 4×4×4 k-mesh for the field's response in a reduced basis): 3.1 min on 16 vCPUs (AMD EPYC).", "phonopy, phonon spectrum and thermal properties from given force constants (28 atoms): 6 s on 4 vCPUs (AMD EPYC).", "phonopy, phonon density of states from given force constants (28 atoms): 3 s on 4 vCPUs (AMD EPYC).", "phonopy, phonon dispersion from given force constants (28 atoms): 2 s on 4 vCPUs (AMD EPYC).", "Together these used 16 vCPU-hours."]}}